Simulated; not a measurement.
{"material": "amorphous SiO₂/largely crystalline HfO₂ with an oxide layer of 50% Ba and 50% Rb", "family": "dipole layers between amorphous silica and largely crystalline hafnia", "design": {"dopant": "Ba", "codopant": "Rb", "share": 50}, "added_cations_1e14_per_cm2": {"Ba": 3.63, "Rb": 3.63}, "method": "Learned potentials made this structure. NEP89 quenched the two films, and PET-MAD relaxed them, and then, with every mass set to 25 u, melted the middle of the stack at 5000 K, held it at 3200 K for 4.5 ps, cooled it to 1400 K in 9 ps and then to 100 K, and relaxed it. r²SCAN at 500 eV (PAW, Γ point, dipole correction) then relaxed it for up to 12 steps, towards 0.12 eV/Å. Atoms tagged 0 stayed where the potentials put them, and those tagged 2 moved as one body. The undoped stacks' and crystalline oxides' values were calculated beforehand in the DFT code, with the same PAW files. A threshold shift is the vacuum step of a blank, which is the same stack with a layer of HfO₂, less this stack's.", "check_against_measurements": "This method missed its check: for six elements, differences between mean shifts were 0.32 V off, where 0.25 was allowed and predicting no change gives 0.44. That supports a large change's direction, and not its size. The other quantities are unchecked. No measured shift was compared for Ba. No measured shift was compared for Rb.", "limits": "There is no silicon channel, gate metal or fixed charge, and the layer was put at the interface by hand. The potentials have no explicit long-range electrostatics. PET-MAD's energies favour large dipoles more than r²SCAN's do, so it probably exaggerates differences between layers. The slab's free faces can set its gap. The melt's height is fixed by an assumed volume for each oxide, which the added thickness mostly repeats.", "note": "This is one small glass. Its step scatters from glass to glass by 0.6 to 1.2 V, depending on the layer, so only the mean of many is a prediction. A state's shares are as the DFT code divides it among the atoms, and another division would give other shares.", "zero_of_the_shifts": "The blank only adds HfO₂ to HfO₂, which should shift nothing, yet its vacuum step lies 0.26 ± 0.05 V from that of the stack with no layer, for an unknown cause. So the zero of these shifts is unsure by about that much, and those from the blank were mostly more negative than the measured ones.", "threshold_shift_of_all_cells_V": {"mean": -1.64, "standard_error": 0.106, "cells": 126, "mean_from_the_stack_with_no_layer": -1.378}, "r2SCAN": {"vacuum_step_hafnia_less_silica_eV": -1.257, "slab_gap_eV": 3.719, "highest_filled_state_shares": {"O": 0.95, "Si": 0.03, "Hf": 0.0, "Ba": 0.02, "Rb": 0.01}, "lowest_empty_state_shares": {"O": 0.39, "Si": 0.0, "Hf": 0.6, "Ba": 0.0, "Rb": 0.0}, "threshold_shift_V": -1.129, "largest_force_left_eV_per_angstrom": 0.077, "dopants": {"Ba": {"effective_coordination_number": 4.47, "oxygen_bond_angstrom": 2.618, "share_of_its_oxygens_on_Si": 0.74, "share_of_its_oxygens_on_Hf": 0.42}, "Rb": {"effective_coordination_number": 6.97, "oxygen_bond_angstrom": 2.923, "share_of_its_oxygens_on_Si": 0.75, "share_of_its_oxygens_on_Hf": 0.36}}, "Si_O_Si_bridges": 40, "oxygens_on_one_Si": 16, "O_O_bonds": 0}, "structure_from_the_learned_potentials": {"cell_angstrom": [10.5, 10.5, 29.0], "elements": "O Si Si Si O O O Si O O O Si Si O Si O Si Si Si O Si O O Si O O O Si Si O O O O O Si O O Si O O Si O O O O Si O O Si O O O O Si O Si O O O Si Si O O Si O O O O O O O O Hf O O Hf O O O O Hf O O Hf Hf O Hf O O O Hf O Hf O O O O O Hf O Hf O O O Hf O O Hf O O Hf Hf O O Hf O O O O Hf Hf O O O O Hf O Hf O O Hf O O O Hf O O O Hf O Hf O O Hf O Ba O Rb Rb O Rb O Rb Ba O Ba O Ba", "tags": "11100011111001000110111001011001110001011000001100101011000001110010000121212211121221122211111221212111221211112122221122111122221211222222112111111111111111", "positions_angstrom": [[1.776, 1.383, 12.596], [7.056, 6.288, 12.051], [6.404, 7.365, 9.087], [1.159, 3.825, 5.842], [6.919, 7.622, 5.858], [6.469, 1.469, 6.079], [10.133, 3.997, 9.742], [9.275, 2.698, 10.263], [9.887, 0.089, 12.785], [7.828, 0.35, 11.038], [1.836, 3.874, 18.151], [8.874, 3.632, 6.168], [10.361, 4.846, 8.343], [4.323, 5.948, 16.438], [3.841, 4.795, 5.646], [1.033, 4.197, 7.429], [7.846, 0.888, 6.757], [7.144, 1.128, 9.751], [4.615, 9.919, 9.831], [4.77, 3.497, 5.247], [10.267, 5.777, 12.955], [9.961, 1.329, 9.683], [10.401, 4.502, 13.992], [8.081, 8.376, 6.742], [1.217, 0.791, 8.079], [2.66, 7.348, 14.757], [1.856, 8.238, 7.26], [2.925, 5.947, 15.613], [0.43, 0.079, 9.296], [8.982, 2.022, 6.461], [10.392, 9.069, 8.711], [6.131, 5.077, 12.465], [5.457, 8.506, 9.73], [0.876, 5.731, 11.823], [2.26, 1.358, 6.976], [3.602, 4.779, 7.245], [3.718, 9.927, 8.469], [8.579, 1.006, 12.382], [2.317, 4.683, 5.054], [7.687, 2.676, 9.865], [1.03, 0.036, 12.373], [7.567, 8.204, 8.301], [1.594, 2.268, 5.827], [10.159, 4.002, 5.216], [4.715, 6.122, 5.324], [6.066, 3.047, 6.13], [8.701, 5.926, 12.428], [5.583, 0.755, 9.778], [0.318, 7.854, 7.735], [0.245, 6.421, 8.509], [1.506, 9.26, 13.332], [8.157, 9.908, 6.2], [6.777, 7.715, 12.744], [4.162, 3.597, 8.187], [9.224, 2.47, 11.884], [8.26, 4.059, 16.662], [7.372, 3.883, 5.606], [3.384, 2.216, 7.788], [7.768, 0.681, 8.342], [3.17, 9.232, 7.093], [5.41, 7.195, 6.334], [3.858, 3.966, 9.699], [7.015, 6.51, 10.321], [1.218, 8.139, 14.507], [5.585, 6.609, 7.849], [2.811, 0.039, 6.2], [3.833, 9.85, 11.19], [9.612, 7.793, 6.614], [8.996, 4.578, 7.49], [4.389, 8.449, 6.402], [5.712, 3.369, 7.702], [9.79, 4.585, 16.982], [4.247, 0.141, 23.518], [0.043, 7.146, 13.917], [5.719, 0.142, 22.133], [5.882, 2.013, 18.214], [2.954, 8.899, 23.89], [8.239, 7.141, 21.938], [7.226, 0.554, 17.948], [7.019, 6.806, 18.116], [2.898, 0.054, 19.779], [8.242, 3.642, 21.94], [4.949, 2.356, 16.461], [4.247, 3.642, 23.52], [6.831, 5.395, 22.424], [4.203, 9.035, 19.835], [3.19, 1.199, 16.587], [5.714, 7.143, 22.131], [0.148, 1.891, 23.941], [0.147, 8.893, 23.943], [2.98, 3.702, 19.735], [2.734, 4.575, 14.724], [8.444, 3.562, 19.937], [1.47, 5.78, 16.409], [4.515, 6.161, 19.226], [2.993, 0.143, 21.932], [5.395, 8.891, 23.946], [9.655, 5.13, 19.723], [9.499, 3.642, 23.521], [7.099, 5.031, 16.085], [1.58, 5.396, 22.419], [9.475, 1.929, 19.721], [1.46, 2.074, 15.838], [1.576, 8.984, 20.195], [1.584, 1.894, 22.417], [0.463, 7.145, 22.128], [7.534, 8.853, 20.186], [6.834, 1.892, 22.426], [6.894, 1.921, 20.224], [8.439, 2.793, 15.727], [5.69, 5.351, 17.873], [8.213, 6.965, 19.696], [5.719, 3.643, 22.134], [7.421, 3.663, 18.086], [1.583, 8.894, 22.416], [0.468, 0.144, 22.127], [0.145, 5.393, 23.943], [5.392, 5.393, 23.946], [4.224, 0.966, 18.516], [0.688, 5.582, 18.443], [9.497, 7.143, 23.52], [8.245, 0.136, 21.94], [1.91, 5.43, 20.255], [4.828, 3.672, 18.936], [7.115, 5.327, 20.328], [8.302, 0.262, 19.645], [2.991, 3.644, 21.936], [9.502, 0.14, 23.52], [8.205, 5.395, 23.894], [8.208, 1.894, 23.895], [0.716, 8.83, 18.021], [2.951, 5.398, 23.89], [2.182, 1.936, 20.282], [9.678, 9.993, 18.388], [6.832, 8.892, 22.424], [2.987, 7.152, 21.934], [0.466, 3.645, 22.128], [2.955, 1.895, 23.889], [4.244, 7.144, 23.519], [5.395, 1.892, 23.946], [3.19, 7.357, 19.904], [9.884, 7.287, 18.469], [8.205, 8.892, 23.896], [0.918, 3.969, 15.587], [0.624, 8.764, 15.912], [6.3, 3.326, 14.173], [3.868, 10.399, 15.451], [2.871, 7.028, 10.367], [9.176, 8.316, 11.078], [1.999, 7.233, 18.308], [5.41, 8.92, 17.428], [2.032, 10.413, 17.889], [8.172, 7.363, 15.371], [2.44, 3.625, 11.749], [1.005, 10.075, 10.744], [9.511, 0.638, 15.932], [7.522, 1.008, 13.563], [5.099, 9.635, 13.279]]}, "structure_after_r2SCAN": {"cell_angstrom": [10.5, 10.5, 29.0], "elements": "O Si Si Si O O O Si O O O Si Si O Si O Si Si Si O Si O O Si O O O Si Si O O O O O Si O O Si O O Si O O O O Si O O Si O O O O Si O Si O O O Si Si O O Si O O O O O O O O Hf O O Hf O O O O Hf O O Hf Hf O Hf O O O Hf O Hf O O O O O Hf O Hf O O O Hf O O Hf O O Hf Hf O O Hf O O O O Hf Hf O O O O Hf O Hf O O Hf O O O Hf O O O Hf O Hf O O Hf O Ba O Rb Rb O Rb O Rb Ba O Ba O Ba", "tags": "11100011111001000110111001011001110001011000001100101011000001110010000121212211121221122211111221212111221211112122221122111122221211222222112111111111111111", "positions_angstrom": [[1.805, 1.487, 12.425], [7.132, 6.247, 11.947], [6.407, 7.373, 9.075], [1.159, 3.825, 5.842], [6.919, 7.622, 5.858], [6.469, 1.469, 6.079], [10.134, 3.987, 9.721], [9.287, 2.694, 10.243], [10.009, 0.072, 12.623], [7.809, 0.372, 11.043], [1.83, 4.133, 17.744], [8.874, 3.632, 6.168], [10.361, 4.846, 8.343], [4.434, 6.194, 16.097], [3.841, 4.795, 5.646], [1.033, 4.197, 7.429], [7.846, 0.888, 6.757], [7.141, 1.14, 9.744], [4.619, 9.928, 9.83], [4.77, 3.497, 5.247], [10.374, 5.836, 12.709], [9.95, 1.306, 9.681], [10.599, 4.609, 13.76], [8.081, 8.376, 6.742], [1.217, 0.791, 8.079], [2.759, 7.428, 14.389], [1.856, 8.238, 7.26], [3.019, 6.077, 15.333], [0.431, 0.078, 9.263], [8.982, 2.022, 6.461], [10.392, 9.069, 8.711], [6.167, 5.058, 12.329], [5.456, 8.501, 9.735], [0.956, 5.811, 11.551], [2.26, 1.358, 6.976], [3.602, 4.779, 7.245], [3.718, 9.927, 8.469], [8.673, 0.979, 12.328], [2.317, 4.683, 5.054], [7.697, 2.682, 9.843], [1.15, 0.094, 12.203], [7.567, 8.204, 8.301], [1.594, 2.268, 5.827], [10.159, 4.002, 5.216], [4.715, 6.122, 5.324], [6.066, 3.047, 6.13], [8.784, 5.887, 12.248], [5.586, 0.761, 9.738], [0.318, 7.854, 7.735], [0.245, 6.421, 8.509], [1.694, 9.35, 13.13], [8.157, 9.908, 6.2], [6.875, 7.665, 12.653], [4.162, 3.597, 8.187], [9.232, 2.477, 11.861], [8.383, 4.373, 16.313], [7.372, 3.883, 5.606], [3.384, 2.216, 7.788], [7.768, 0.681, 8.342], [3.17, 9.232, 7.093], [5.41, 7.195, 6.334], [3.887, 3.993, 9.691], [7.056, 6.482, 10.242], [1.296, 8.218, 14.234], [5.585, 6.609, 7.849], [2.811, 0.039, 6.2], [3.835, 9.896, 11.18], [9.612, 7.793, 6.614], [8.996, 4.578, 7.49], [4.389, 8.449, 6.402], [5.712, 3.369, 7.702], [9.837, 5.017, 16.72], [4.33, 0.478, 23.113], [0.125, 7.257, 13.61], [5.803, 0.479, 21.728], [5.968, 2.359, 17.893], [3.038, 9.235, 23.485], [8.323, 7.477, 21.534], [7.293, 0.899, 17.586], [7.234, 7.103, 17.663], [2.966, 0.388, 19.407], [8.326, 3.978, 21.535], [5.071, 2.62, 16.115], [4.33, 3.978, 23.116], [6.914, 5.731, 22.019], [4.283, 9.403, 19.479], [3.32, 1.452, 16.235], [5.798, 7.479, 21.726], [0.231, 2.228, 23.536], [0.231, 9.229, 23.538], [3.007, 3.966, 19.313], [2.834, 4.642, 14.573], [8.56, 3.906, 19.547], [1.549, 6.037, 16.089], [4.753, 6.685, 18.774], [3.077, 0.479, 21.527], [5.478, 9.227, 23.541], [9.769, 5.483, 19.426], [9.582, 3.978, 23.116], [7.186, 5.245, 15.677], [1.664, 5.733, 22.014], [9.561, 2.264, 19.346], [1.565, 2.244, 15.534], [1.652, 9.306, 19.806], [1.668, 2.23, 22.012], [0.546, 7.482, 21.723], [7.613, 9.185, 19.776], [6.918, 2.228, 22.021], [6.978, 2.275, 19.848], [8.804, 3.109, 15.45], [5.846, 5.669, 17.508], [8.312, 7.296, 19.307], [5.802, 3.979, 21.729], [7.512, 3.966, 17.714], [1.667, 9.231, 22.011], [0.551, 0.48, 21.722], [0.229, 5.73, 23.538], [5.476, 5.73, 23.542], [4.277, 1.381, 18.223], [0.77, 5.952, 18.1], [9.58, 7.479, 23.115], [8.328, 0.472, 21.535], [2.06, 5.739, 19.832], [4.868, 4.065, 18.547], [7.186, 5.655, 19.899], [8.397, 0.594, 19.246], [3.075, 3.981, 21.531], [9.585, 0.476, 23.115], [8.289, 5.731, 23.489], [8.291, 2.231, 23.49], [0.827, 9.154, 17.693], [3.035, 5.735, 23.485], [2.183, 2.25, 19.904], [9.77, 10.315, 18.014], [6.916, 9.229, 22.019], [3.071, 7.488, 21.529], [0.55, 3.981, 21.723], [3.039, 2.232, 23.484], [4.327, 7.48, 23.114], [5.479, 2.228, 23.541], [3.327, 7.694, 19.501], [10.009, 7.632, 18.162], [8.289, 9.228, 23.492], [0.96, 4.12, 15.458], [0.722, 8.896, 15.608], [6.471, 3.262, 13.935], [4.008, 10.59, 15.191], [3.032, 6.684, 9.848], [9.192, 8.343, 11.025], [2.12, 7.561, 17.924], [5.608, 9.236, 17.151], [2.149, 10.704, 17.516], [8.331, 7.639, 15.092], [2.581, 3.743, 11.873], [1.114, 10.077, 10.631], [9.644, 0.825, 15.527], [7.778, 0.971, 13.63], [4.758, 9.079, 13.256]]}, "run_times": ["melt and quench of 2 cells with the learned potential PET-MAD, 64 runs (158 atoms): 2,030 to 7,822 s each on 4 vCPUs (AMD EPYC, Intel Xeon).", "r²SCAN relaxation, 126 runs (158 atoms): 132 to 1,208 s each on 16 vCPUs (AMD EPYC, Intel Xeon).", "HSE06 single point, 4 runs (158 atoms): 403 to 913 s each on 16 vCPUs (AMD EPYC, Intel Xeon)."]}